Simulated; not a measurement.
{"material": "amorphous B₀.₆La₀.₄O₀.₉₁N₀.₃₉ on monolayer WSe₂", "family": "amorphous insulators on monolayer channels", "design": {"channel": "WSe2", "host": "B", "guest": "La", "share": 0.4, "nitrogen": 0.3}, "what": "one periodic stack of amorphous B₀.₆La₀.₄O₀.₉₁N₀.₃₉ and monolayer WSe₂, with two interfaces", "formula": "La24W12B36H8N24O58Se24", "method": "A stack is periodic, with one perfect trigonal prismatic sheet of 12 formula units between the two faces of a film of the insulator. The film was melted and quenched alone by the learned potential PET-MAD, with every mass set to 25 u, and four hydrogens on each face, which extra anions balance (two H₂O in an oxide). Restraints kept it within 21 Å, the anions apart, and each hydrogen on an anion near its face. That potential, with D3's dispersion, laid the sheet on the film and set the stack's height. Then r²SCAN+rVV10 relaxed its atoms for up to about eight steps at Γ, and r²SCAN at one other k-point lined up the sheet and the film's middle by the potentials at their atoms. The insulator's edges are medians over 6 cells of the glass alone, which PET-MAD quenched and r²SCAN relaxed. They are from PBE0 with 1/ε∞ of exact exchange, in one snapshot of PET-MAD's zero-point and 300 K vibrations. The sheet is cut from the 2H crystal, as r²SCAN+rVV10 relaxes that. Its edges are the free sheet's in HSE06, each moved as spin–orbit coupling moves r²SCAN's. The code is our DFT code, but for the crystal, the spin–orbit shifts and the glass's ε∞, which are VASP's.", "check_against_measurements": {"summary": "This method failed its check, against 20 barriers for holes by photoemission on MoS₂ and WS₂ of one or more layers. A change of insulator was 1.31 eV off (root mean square), where 0.5 was allowed and predicting no change gives 1.28. The values were 1.0 eV off, and the worst, one each of TiO₂ and ZnO, 2.5 eV. Three changes of channel on silica were 0.95 eV off, against 0.57. Six conduction edges by internal photoemission were from 0.4 eV too low to 1.4 eV too high. These figures are from before hydrogen was tethered to the anions in the melt. The channel's gap, which the barrier for electrons subtracts, is unchecked, as are the density, the permittivity and the bonds.", "properties": {}}, "caveats": ["The barriers rest on the dipoles of the film's faces, which the potential and the assumed amount of hydrogen set, and the standard errors leave that out. The potential feels no long-range field, and nothing keeps a film unpolarised. So a stack's barriers are for the film's middle, between faces whose own can differ by 2 eV. An insulator that is grown on a sheet may meet it quite differently, and its screening of the sheet's gap isn't included.", "A stack has a gap if r²SCAN gives it over 0.3 eV at its one k-point. The others are averaged in, and the mean is unsound if they are the majority.", "By our own rule, a cell is partly crystallised if its cations' strongest Bragg peak is over half a perfect crystal's. Glassy ones have 0.15 to 0.4 of it, and some lie between.", "The hybrid's gaps of these glasses can miss those of real films by about 2 eV either way. Silica's is 9.9 eV against a measured 8.9 (Afanas'ev and Stesmans, 2000).", "The quick quench leaves defects in some films, such as molecules of water, or silicon with under four anions."], "this_stack": {"electron_barrier_ev": 2.624, "hole_barrier_ev": 0.64, "r2scan_gap_at_one_k_point_ev": 1.733}, "mean_of_all_stacks": {"electron_barrier_ev": 2.305, "hole_barrier_ev": 0.961, "percent_with_a_gap": 100.0}, "partly_crystallised": false, "strongest_bragg_peak_of_the_cations": 0.168, "closest_pair_across_without_hydrogen": {"atoms": "Se–O", "angstrom": 2.99}, "hydrogens_on_no_anion": 0, "oxygens_with_two_or_more_hydrogens": 1, "quench_ps": 15.0, "structure_from_learned_potential": {"lattice_angstrom": [[11.424, 0.0, 0.0], [-5.712, 9.894, 0.0], [0.0, 0.0, 26.622]], "sites_fractional": [["W", 0.1745, 0.667, 0.0564], ["Se", 0.8404, 0.3332, 0.9938], ["Se", 0.8387, 0.3331, 0.1192], ["W", 0.3413, 0.0004, 0.0569], ["Se", 0.0068, 0.6677, 0.9944], ["Se", 0.0068, 0.6662, 0.1182], ["W", 0.1727, 0.1673, 0.0577], ["Se", 0.8388, 0.8332, 0.9946], ["Se", 0.8383, 0.8333, 0.1184], ["W", 0.339, 0.5003, 0.0572], ["Se", 0.0074, 0.1675, 0.9953], ["Se", 0.0051, 0.1674, 0.1197], ["W", 0.5057, 0.8334, 0.0565], ["Se", 0.173, 0.4994, 0.994], ["Se", 0.1728, 0.5008, 0.1195], ["W", 0.507, 0.333, 0.0572], ["Se", 0.1737, 0.0013, 0.9952], ["Se", 0.1733, 0.9994, 0.1188], ["W", 0.6719, 0.6659, 0.0567], ["Se", 0.3394, 0.3325, 0.996], ["Se", 0.3403, 0.3341, 0.1198], ["W", 0.8392, 0.0007, 0.0567], ["Se", 0.5051, 0.6658, 0.9945], ["Se", 0.5064, 0.6673, 0.1192], ["W", 0.6726, 0.1665, 0.0563], ["Se", 0.3401, 0.834, 0.9938], ["Se", 0.3401, 0.8333, 0.1193], ["W", 0.8391, 0.4992, 0.0565], ["Se", 0.5061, 0.167, 0.994], ["Se", 0.5074, 0.1668, 0.1195], ["W", 0.0058, 0.8336, 0.0565], ["Se", 0.6722, 0.4994, 0.9942], ["Se", 0.6736, 0.5004, 0.1192], ["W", 0.0065, 0.3342, 0.057], ["Se", 0.6729, 0.9993, 0.9937], ["Se", 0.6723, 0.0002, 0.1191], ["La", 0.4962, 0.4752, 0.535], ["N", 0.6801, 0.4573, 0.5814], ["N", 0.1745, 0.9616, 0.3961], ["B", 0.0692, 0.1528, 0.8775], ["B", 0.5699, 0.1704, 0.3574], ["O", 0.066, 0.8773, 0.7627], ["O", 0.8935, 0.5334, 0.7701], ["N", 0.3634, 0.5512, 0.4791], ["N", 0.6566, 0.6181, 0.2558], ["B", 0.5166, 0.9195, 0.7633], ["O", 0.384, 0.8675, 0.4412], ["N", 0.9911, 0.0094, 0.8905], ["O", 0.1609, 0.5722, 0.3245], ["B", 0.5779, 0.9683, 0.3352], ["O", 0.0956, 0.4553, 0.6059], ["La", 0.3912, 0.9751, 0.5228], ["B", 0.2834, 0.4855, 0.4384], ["O", 0.8863, 0.9493, 0.7034], ["O", 0.0664, 0.6366, 0.4105], ["B", 0.7808, 0.8259, 0.5086], ["B", 0.1363, 0.044, 0.378], ["La", 0.9811, 0.7757, 0.44], ["O", 0.4259, 0.5929, 0.5952], ["O", 0.5009, 0.0328, 0.3447], ["B", 0.8101, 0.8721, 0.6619], ["N", 0.2136, 0.0434, 0.5196], ["O", 0.7835, 0.5671, 0.3956], ["O", 0.18, 0.6603, 0.808], ["O", 0.884, 0.7085, 0.2225], ["O", 0.282, 0.2823, 0.5299], ["O", 0.7921, 0.294, 0.7753], ["La", 0.3568, 0.9471, 0.6752], ["B", 0.5249, 0.5084, 0.2572], ["O", 0.6794, 0.7709, 0.6699], ["N", 0.9306, 0.526, 0.4868], ["N", 0.1225, 0.1511, 0.3679], ["B", 0.5988, 0.1369, 0.8611], ["N", 0.3222, 0.6437, 0.7568], ["O", 0.5919, 0.4852, 0.4492], ["N", 0.9185, 0.8961, 0.3196], ["N", 0.8172, 0.1468, 0.4436], ["B", 0.8616, 0.0689, 0.4728], ["O", 0.5222, 0.4236, 0.7303], ["La", 0.2377, 0.5916, 0.5421], ["N", 0.1119, 0.8723, 0.8653], ["O", 0.5826, 0.8729, 0.7945], ["N", 0.187, 0.3348, 0.4345], ["N", 0.7694, 0.9377, 0.4906], ["B", 0.9981, 0.627, 0.5246], ["La", 0.8269, 0.1608, 0.7127], ["O", 0.1125, 0.7473, 0.513], ["B", 0.3362, 0.3304, 0.8504], ["N", 0.3768, 0.8902, 0.7758], ["La", 0.0109, 0.2257, 0.591], ["La", 0.9371, 0.368, 0.8451], ["O", 0.102, 0.4261, 0.7809], ["B", 0.6721, 0.5757, 0.4125], ["N", 0.7104, 0.0359, 0.3142], ["B", 0.8608, 0.9349, 0.7548], ["O", 0.2856, 0.5606, 0.3941], ["O", 0.6056, 0.048, 0.5666], ["O", 0.575, 0.9779, 0.7184], ["La", 0.6781, 0.7839, 0.3186], ["B", 0.564, 0.5531, 0.8573], ["N", 0.3595, 0.3105, 0.7989], ["O", 0.0109, 0.9919, 0.2202], ["B", 0.6543, 0.1215, 0.6089], ["La", 0.7645, 0.9452, 0.855], ["O", 0.2198, 0.27, 0.2542], ["O", 0.0825, 0.3579, 0.5117], ["O", 0.8844, 0.5235, 0.8818], ["O", 0.4064, 0.5058, 0.2741], ["La", 0.2482, 0.2739, 0.7033], ["O", 0.1605, 0.1313, 0.5974], ["O", 0.571, 0.1484, 0.6387], ["O", 0.6961, 0.2449, 0.3331], ["O", 0.5857, 0.5209, 0.8077], ["O", 0.5105, 0.8341, 0.3494], ["B", 0.3177, 0.6234, 0.7007], ["O", 0.7084, 0.1359, 0.8681], ["B", 0.7656, 0.6018, 0.2417], ["O", 0.323, 0.1157, 0.7147], ["N", 0.0753, 0.7983, 0.6728], ["La", 0.2791, 0.8101, 0.3704], ["O", 0.5273, 0.2235, 0.3919], ["O", 0.4125, 0.3959, 0.6314], ["B", 0.8297, 0.4108, 0.7478], ["La", 0.0348, 0.5672, 0.6582], ["B", 0.3011, 0.7504, 0.7816], ["N", 0.4345, 0.4511, 0.8773], ["La", 0.5273, 0.7774, 0.4517], ["La", 0.5902, 0.3498, 0.6598], ["O", 0.885, 0.049, 0.7797], ["O", 0.6524, 0.6799, 0.3967], ["O", 0.4432, 0.7944, 0.5324], ["B", 0.1916, 0.5555, 0.7825], ["B", 0.3454, 0.3668, 0.2573], ["La", 0.0645, 0.8843, 0.5827], ["O", 0.2748, 0.692, 0.6716], ["B", 0.2223, 0.1515, 0.5498], ["N", 0.2194, 0.2172, 0.8763], ["O", 0.9986, 0.2156, 0.8674], ["O", 0.004, 0.1352, 0.4826], ["O", 0.8586, 0.9145, 0.6153], ["O", 0.5001, 0.2245, 0.4997], ["O", 0.772, 0.4824, 0.2501], ["B", 0.0582, 0.9412, 0.8828], ["N", 0.929, 0.396, 0.4104], ["La", 0.0088, 0.1445, 0.2879], ["B", 0.9775, 0.8226, 0.3177], ["La", 0.5651, 0.6775, 0.7456], ["B", 0.8818, 0.2696, 0.4265], ["N", 0.6699, 0.6791, 0.8755], ["B", 0.1993, 0.5016, 0.3533], ["O", 0.7821, 0.1525, 0.6251], ["B", 0.7659, 0.1795, 0.3123], ["B", 0.0917, 0.277, 0.4778], ["N", 0.9468, 0.6107, 0.5766], ["B", 0.9846, 0.5226, 0.4388], ["O", 0.6573, 0.7173, 0.525], ["O", 0.8915, 0.272, 0.2952], ["B", 0.1525, 0.2807, 0.3841], ["B", 0.4018, 0.5118, 0.6369], ["O", 0.7989, 0.8133, 0.7794], ["O", 0.8936, 0.8131, 0.5103], ["O", 0.0395, 0.2416, 0.6786], ["O", 0.0289, 0.7448, 0.3185], ["La", 0.614, 0.8428, 0.5858], ["O", 0.2805, 0.8992, 0.5972], ["O", 0.4923, 0.1397, 0.8533], ["N", 0.3677, 0.5374, 0.6859], ["La", 0.9059, 0.6969, 0.8253], ["La", 0.2838, 0.0447, 0.8047], ["La", 0.692, 0.348, 0.4606], ["La", 0.3209, 0.19, 0.4519], ["B", 0.4866, 0.4073, 0.7794], ["O", 0.1491, 0.3631, 0.346], ["B", 0.0659, 0.8395, 0.7172], ["O", 0.4696, 0.3714, 0.2434], ["O", 0.8138, 0.3951, 0.6959], ["La", 0.9231, 0.4946, 0.3297], ["B", 0.8106, 0.5335, 0.5778], ["H", 0.0738, 0.0182, 0.1923], ["H", 0.681, 0.406, 0.2531], ["H", 0.9455, 0.6822, 0.2085], ["H", 0.9608, 0.8933, 0.2211], ["H", 0.2482, 0.1954, 0.9096], ["H", 0.4107, 0.4633, 0.9128], ["H", 0.6595, 0.6862, 0.9133], ["H", 0.8957, 0.5491, 0.9169]]}, "structure_after_r2scan": {"lattice_angstrom": [[11.424, 0.0, 0.0], [-5.712, 9.894, 0.0], [0.0, 0.0, 26.622]], "sites_fractional": [["W", 0.1723, 0.6768, 0.0598], ["Se", 0.8392, 0.3434, 0.997], ["Se", 0.8368, 0.3429, 0.1227], ["W", 0.339, 0.0103, 0.0599], ["Se", 0.0055, 0.6777, 0.9974], ["Se", 0.0054, 0.6765, 0.1222], ["W", 0.1701, 0.1766, 0.0611], ["Se", 0.8383, 0.8441, 0.9972], ["Se", 0.8349, 0.8415, 0.1215], ["W", 0.3376, 0.5106, 0.0605], ["Se", 0.0058, 0.1781, 0.9978], ["Se", 0.0034, 0.1771, 0.1236], ["W", 0.5045, 0.843, 0.0597], ["Se", 0.171, 0.5094, 0.9972], ["Se", 0.1714, 0.5106, 0.1233], ["W", 0.505, 0.3426, 0.0604], ["Se", 0.1717, 0.0114, 0.9977], ["Se", 0.1724, 0.0094, 0.1227], ["W", 0.67, 0.6754, 0.0593], ["Se", 0.3369, 0.3424, 0.9991], ["Se", 0.3384, 0.3441, 0.1233], ["W", 0.8385, 0.011, 0.0599], ["Se", 0.5032, 0.676, 0.9969], ["Se", 0.5051, 0.677, 0.1228], ["W", 0.6711, 0.1767, 0.0595], ["Se", 0.338, 0.8436, 0.9968], ["Se", 0.3388, 0.8433, 0.1226], ["W", 0.8378, 0.5097, 0.0598], ["Se", 0.5044, 0.1768, 0.9967], ["Se", 0.5054, 0.1764, 0.123], ["W", 0.0045, 0.8437, 0.06], ["Se", 0.6707, 0.5082, 0.9969], ["Se", 0.6712, 0.5099, 0.1225], ["W", 0.0049, 0.3438, 0.0605], ["Se", 0.6715, 0.0094, 0.9967], ["Se", 0.6711, 0.0101, 0.1224], ["La", 0.4895, 0.4633, 0.5311], ["N", 0.6491, 0.4234, 0.584], ["N", 0.1898, 0.9545, 0.3818], ["B", 0.0987, 0.1892, 0.8799], ["B", 0.5742, 0.1616, 0.3518], ["O", 0.0784, 0.9014, 0.7597], ["O", 0.9062, 0.5413, 0.7691], ["N", 0.3595, 0.5385, 0.476], ["N", 0.6285, 0.5908, 0.2552], ["B", 0.5135, 0.9159, 0.7703], ["O", 0.3581, 0.8398, 0.4393], ["N", 0.0071, 0.0463, 0.8907], ["O", 0.1521, 0.5578, 0.3234], ["B", 0.5885, 0.9607, 0.3347], ["O", 0.0854, 0.4509, 0.6047], ["La", 0.3831, 0.9598, 0.523], ["B", 0.2795, 0.4706, 0.4352], ["O", 0.8732, 0.9625, 0.7052], ["O", 0.0628, 0.6398, 0.4107], ["B", 0.7753, 0.8186, 0.5045], ["B", 0.139, 0.0305, 0.3679], ["La", 0.0432, 0.8186, 0.4528], ["O", 0.4214, 0.5801, 0.5928], ["O", 0.5083, 0.022, 0.3434], ["B", 0.8114, 0.8828, 0.6621], ["N", 0.197, 0.0102, 0.5001], ["O", 0.761, 0.526, 0.3885], ["O", 0.1818, 0.6607, 0.8075], ["O", 0.859, 0.6947, 0.2244], ["O", 0.3044, 0.2538, 0.5159], ["O", 0.7957, 0.302, 0.7751], ["La", 0.3616, 0.9511, 0.6728], ["B", 0.5003, 0.4749, 0.255], ["O", 0.6833, 0.7739, 0.6665], ["N", 0.9361, 0.5226, 0.4891], ["N", 0.1281, 0.1418, 0.3652], ["B", 0.6239, 0.16, 0.859], ["N", 0.3248, 0.6675, 0.7504], ["O", 0.5801, 0.4561, 0.4471], ["N", 0.9254, 0.8878, 0.321], ["N", 0.8142, 0.1499, 0.4462], ["B", 0.8546, 0.0611, 0.4707], ["O", 0.5346, 0.4581, 0.7306], ["La", 0.2292, 0.5748, 0.5386], ["N", 0.1124, 0.8944, 0.863], ["O", 0.5757, 0.8799, 0.8071], ["N", 0.184, 0.3215, 0.4319], ["N", 0.7576, 0.9298, 0.4891], ["B", 0.987, 0.6111, 0.5312], ["La", 0.8085, 0.1607, 0.7108], ["O", 0.1173, 0.7256, 0.5298], ["B", 0.3632, 0.3531, 0.8539], ["N", 0.3786, 0.9032, 0.7799], ["La", 0.0086, 0.2147, 0.5933], ["La", 0.957, 0.3885, 0.8405], ["O", 0.1274, 0.4356, 0.7738], ["B", 0.6611, 0.5459, 0.409], ["N", 0.7205, 0.0302, 0.3133], ["B", 0.8598, 0.9529, 0.7572], ["O", 0.2828, 0.5462, 0.3907], ["O", 0.5579, 0.009, 0.587], ["O", 0.5712, 0.9401, 0.7232], ["La", 0.6838, 0.767, 0.3196], ["B", 0.5901, 0.5754, 0.86], ["N", 0.3789, 0.3405, 0.801], ["O", 0.9785, 0.9824, 0.2159], ["B", 0.6456, 0.1016, 0.6199], ["La", 0.7694, 0.9524, 0.8583], ["O", 0.2047, 0.2191, 0.2471], ["O", 0.0919, 0.3321, 0.5139], ["O", 0.8955, 0.5356, 0.8792], ["O", 0.3734, 0.4597, 0.2673], ["La", 0.2391, 0.3134, 0.7167], ["O", 0.1327, 0.1092, 0.5721], ["O", 0.5986, 0.1487, 0.6582], ["O", 0.6987, 0.2362, 0.3275], ["O", 0.604, 0.5526, 0.8084], ["O", 0.5225, 0.8262, 0.349], ["B", 0.3208, 0.6428, 0.6946], ["O", 0.7314, 0.1577, 0.8698], ["B", 0.7427, 0.5815, 0.2422], ["O", 0.3548, 0.1431, 0.716], ["N", 0.0731, 0.7982, 0.6724], ["La", 0.2763, 0.7937, 0.3641], ["O", 0.5307, 0.2213, 0.383], ["O", 0.3745, 0.3771, 0.6365], ["B", 0.8314, 0.4183, 0.7472], ["La", 0.023, 0.5614, 0.6562], ["B", 0.2987, 0.7631, 0.7808], ["N", 0.4661, 0.4689, 0.8817], ["La", 0.5181, 0.763, 0.4486], ["La", 0.5539, 0.3273, 0.6661], ["O", 0.8826, 0.0669, 0.782], ["O", 0.6414, 0.6516, 0.3947], ["O", 0.438, 0.7824, 0.5302], ["B", 0.2037, 0.5682, 0.7773], ["B", 0.327, 0.3229, 0.2518], ["La", 0.0521, 0.8778, 0.5851], ["O", 0.2759, 0.7044, 0.6629], ["B", 0.2112, 0.123, 0.5299], ["N", 0.2467, 0.2363, 0.8781], ["O", 0.0491, 0.273, 0.8726], ["O", 0.9967, 0.1167, 0.4747], ["O", 0.8705, 0.9275, 0.6171], ["O", 0.5031, 0.1764, 0.4877], ["O", 0.7584, 0.468, 0.2499], ["B", 0.0652, 0.9699, 0.8801], ["N", 0.9385, 0.3979, 0.4117], ["La", 0.9976, 0.1311, 0.29], ["B", 0.9807, 0.8107, 0.3164], ["La", 0.5714, 0.7029, 0.7423], ["B", 0.8912, 0.2713, 0.4278], ["N", 0.6994, 0.699, 0.8788], ["B", 0.192, 0.4863, 0.3509], ["O", 0.778, 0.1302, 0.6212], ["B", 0.7705, 0.1731, 0.3082], ["B", 0.0926, 0.2563, 0.4754], ["N", 0.9147, 0.5951, 0.5786], ["B", 0.989, 0.5268, 0.4399], ["O", 0.6526, 0.7052, 0.5196], ["O", 0.8938, 0.2662, 0.2902], ["B", 0.1514, 0.2681, 0.3817], ["B", 0.3884, 0.505, 0.6363], ["O", 0.8051, 0.8323, 0.7824], ["O", 0.8909, 0.8127, 0.509], ["O", 0.0339, 0.2465, 0.6824], ["O", 0.0263, 0.729, 0.3101], ["La", 0.6109, 0.8299, 0.5822], ["O", 0.2834, 0.9607, 0.6003], ["O", 0.5185, 0.1633, 0.8494], ["N", 0.3681, 0.552, 0.6842], ["La", 0.9173, 0.7118, 0.8225], ["La", 0.3032, 0.0697, 0.8024], ["La", 0.6986, 0.3342, 0.4585], ["La", 0.3421, 0.182, 0.4357], ["B", 0.5043, 0.4398, 0.7803], ["O", 0.1432, 0.3482, 0.3435], ["B", 0.0714, 0.8509, 0.7156], ["O", 0.4581, 0.3393, 0.2411], ["O", 0.8055, 0.4011, 0.6962], ["La", 0.9132, 0.4865, 0.3311], ["B", 0.779, 0.508, 0.5804], ["H", 0.0751, 0.0231, 0.2104], ["H", 0.6707, 0.3876, 0.2547], ["H", 0.9328, 0.6765, 0.2208], ["H", 0.9407, 0.8853, 0.221], ["H", 0.2729, 0.2085, 0.9107], ["H", 0.446, 0.4773, 0.918], ["H", 0.6977, 0.7001, 0.9171], ["H", 0.893, 0.5534, 0.9145]]}, "definitions": "The barrier for holes is the channel's valence edge less the insulator's, and that for electrons is the insulator's conduction edge less the channel's. By our own rule, the glass's valence edge passes over one filled level for every 20 anions, which in oxides usually puts it 0.2 to 0.7 eV under the highest, and with nitrogen can put it further. Its conduction edge passes over up to as many empty levels that are spread over fewer than ten atoms.", "run_times": ["r²SCAN and HSE06 on the channel in our DFT code, 2 runs (3 to 12 atoms): 24 to 45 s each on 16 vCPUs (AMD EPYC, Intel Xeon).", "melt, quench and vibrations of the glass with PET-MAD, 6 runs (115 atoms): 1,435 to 3,580 s each on 4 vCPUs (AMD EPYC, Intel Xeon).", "r²SCAN relaxation of the glass in our DFT code, 6 runs (115 atoms): 233 to 1,239 s each on 16 vCPUs (AMD EPYC, Intel Xeon).", "levels of the glass in our DFT code, once with HSE06 and twice with dielectric-dependent PBE0, 6 runs (115 atoms): 185 to 329 s each on 16 vCPUs (AMD EPYC).", "melt and quench of the film with PET-MAD, 16 runs (150 atoms): 1,401 to 4,315 s each on 4 vCPUs (AMD EPYC, Intel Xeon).", "relaxation of the sheet on the film with PET-MAD and D3, 16 runs (186 atoms): 376 to 852 s each on 4 vCPUs (AMD EPYC, Intel Xeon).", "r²SCAN+rVV10 relaxation of the stack in our DFT code, 16 runs (186 atoms): 89 to 483 s each on 16 vCPUs (AMD EPYC, Intel Xeon)."]}